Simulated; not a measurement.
{"formula": "RaCaFe4O8", "space_group": "P-31m", "property": "band gap", "method": {"name": "HSE06, without phonons or spin–orbit coupling, but for the values that name the coupling", "program": "dft", "known_error": "In our tests on 44 magnetic insulators of 3d metals, HSE06 missed the measured gap, mostly an edge of absorption, by 0.7 eV on average, and was usually too wide."}, "notes": ["Excitations within a partly filled d shell can absorb light far below this gap.", "That is with the moments along c, and is only an estimate, since a magnet's band edges may be other states in the two methods.", "The remaining notes are on the crystal's structure and ground state.", "Nearly all the compounds of Ra from which the hull is built are copies of like elements' compounds, so a missing competing phase is likelier than usual.", "r²SCAN+U can choose the wrong magnetic order, or give one to a crystal that really has none."], "structure": {"cell": {"a": 5.448, "c": 7.708}, "sites": [["Ra", "1a", 0, 0, 0], ["Ca", "1b", 0, 0, 0.5], ["Fe", "4h", "1/3", "2/3", 0.241], ["O", "2c", "1/3", "2/3", 0], ["O", "6k", 0.3359, 0, 0.3055]], "relaxed_in": "r²SCAN+U (U = 2.5 eV on Fe)", "starting_structure": "a guess, made by putting other elements into another crystal's structure, with its cell estimated from like compounds, by learned potentials and a fit to DFT's volumes"}, "values": {"band_gap_eV": 4.7, "gap_type": "direct", "valence_top_at": "M", "conduction_bottom_at": "M", "least_direct_gap_eV": 4.7, "band_gap_with_spin_orbit_eV": 4.67, "sizes_of_the_largest_moments_within_atomic_spheres_μB": {"Fe": 3.71}}, "ground_state": {"method": "r²SCAN+U", "program": "dft", "energy_above_hull_meV_per_atom": 0, "band_gap_eV": 3.61, "band_gap_with_spin_orbit_eV": 3.58, "magnetic_order": "antiferromagnetic"}, "notes_on_the_results": {"notes": ["The gap with spin–orbit coupling is HSE06's, less the 0.03 eV that the coupling takes from the gap in r²SCAN+U on this structure."]}, "run_times": {"this_property": ["HSE06 single point with band energies (14 atoms, 24 k-points, bands at 1 k-point, spin-polarised): 43 s on 16 vCPUs (Intel Xeon)."]}}